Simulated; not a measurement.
{"formula": "Rb2Tl2SnBr6", "space_group": "C2/m", "property": "Bader charges", "method": {"name": "r²SCAN+rVV10, with Bader's analysis of the density", "program": "our DFT code", "known_error": "In our tests on over 100 crystals, our DFT code's and VASP's mean charges of an element differed by 0.01 e in the median, and by about 0.3 e at most, in perchlorates, where our DFT code's match a calculation with all the electrons."}, "notes": ["A Bader charge is not an oxidation state: in a salt it's usually smaller, and in an alloy it also counts how the atoms share the space.", "Our own script averages the atoms' charges, and gives any maximum of the density on a bond between two like atoms of a non-metal or metalloid to those atoms.", "The values leave out spin–orbit coupling.", "The remaining notes are on the crystal's structure and ground state.", "Without spin–orbit coupling, the gap in r²SCAN+rVV10 of a halide of Tl or Pb is typically about 10% too narrow.", "With spin–orbit coupling a gap in r²SCAN+rVV10 is usually too narrow, so it needn't be nearer the real one than the gap without."], "values": {"mean_charges_e": {"Rb": 0.84, "Tl": 0.67, "Sn": 1.19, "Br": -0.7}, "mean_basin_volumes_Å3": {"Rb": 28.8, "Tl": 33.6, "Sn": 23.8, "Br": 41.8}}, "structure": {"cell": {"a": 8.532, "b": 13.721, "c": 7.676, "beta": 110.33}, "sites": [["Rb", "4g", 0, 0.3422, 0], ["Tl", "4h", 0, 0.1822, 0.5], ["Sn", "2a", 0, 0, 0], ["Br", "4i", 0.2024, 0, 0.7497], ["Br", "8j", 0.2277, 0.1524, 0.2352]], "relaxed_in": "r²SCAN+rVV10", "starting_structure": "a calculated one from the Alexandria database"}, "ground_state": {"method": "r²SCAN+rVV10", "program": "our DFT code", "energy_above_hull_meV_per_atom": 59, "magnetic_order": "none"}, "notes_on_the_results": {"notes": ["The basins leave out 5% of the cell, where the density is under 0.001 electrons per bohr³."]}, "run_times": {"this_property": ["Our DFT code, r²SCAN+rVV10 single point with Bader charges (11 atoms, 96 k-points): 8 s on 16 vCPUs (Intel Xeon)."]}}